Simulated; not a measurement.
{"formula": "UPTe", "space_group": "I4/mmm", "property": "optical response and colour of a metal", "method": {"name": "r²SCAN", "program": "dft", "known_error": "In our tests on 21 metals, its reflectance near 633 nm missed the measured one by 4 percentage points in the median, but by 19 to 28 in copper, TiN and AuAl₂, and in an earlier test by 38 in VN."}, "notes": ["The spectrum is that of independent particles, without local fields or spin–orbit coupling. The free electrons' damping isn't calculated, but taken as 0.1 eV. The transitions between bands are smeared by 0.1 eV, and their lifetimes, which would smooth peaks and dips, are left out.", "A reflectance is a flat surface's at normal incidence, and the colour is that of its mirror reflection in daylight. They and ε are means over polarisations. The film is free-standing and has that mean ε, and the sunlight is AM1.5G. The sphere is far smaller than the wavelength, and a value for a range is a mean over photon energy. The dip is the lowest clear local minimum from 390 to 750 nm, and its place is only rough.", "These are the figures of the magnetic order that is given, and can change much with that order. The plasma energy and colour can be far off if the moments are false. Correlation, which makes the electrons of a narrow f band heavier, is left out, so the real plasma energies are probably lower. Its magnetic order, with its orbitals, has less symmetry than the structure, and so adds to any difference between polarisations. Domains, or warmth, would average that part out. r²SCAN misplaces the f levels of uranium, so the transitions from or to them are unreliable.", "The lowest plasmon is taken as the first energy at which ε₁ rises through zero with an ε₂ under 2, or under 5 if that zero is sharp. The strongest peak of energy loss can lie far higher. Over 8 eV ε₁ often grazes zero, so the plasmon can be many eV wide, and another zero could have counted. Its energy hasn't been tested against measurement.", "The remaining notes are on the crystal's structure and ground state.", "A partly filled 5f shell has several states in r²SCAN, and a calculation can end in one that is up to 0.1 eV per atom above the lowest, with another gap and another ranking of the magnetic orders. In our tests, r²SCAN's volumes for metals with moments on uranium ran from 4% too small to 7% too large.", "DFT can miss strong correlation in the 5f bands of uranium, so the real states at the Fermi level may be quite different.", "r²SCAN can give a metal moments that are too large, or that the real one lacks, and can choose the wrong order."], "caution": "The crystal's structure or ground state is in some doubt; see the notes after the results.", "values": {"unscreened_plasma_energy_of_free_electrons_eV": 2.15, "polarisation_of_plasmon_and_onset": "across c", "lowest_plasmon_eV": 17.36, "interband_onset_eV": null, "reflectance_percent": {"450 nm": 44, "550 nm": 41, "633 nm": 44, "650 nm": 45}, "permittivity_at_633_nm": {"ε1": 4.8, "ε2": 14}, "dip_in_reflectance": {"wavelength_nm": 580, "reflectance_percent": 40}, "interband_ε2": {"0.5 eV": 26, "0.75 eV": 22, "1 eV": 24, "1.25 eV": 22, "1.5 eV": 21, "2 eV": 13, "3 eV": 13, "5 eV": 9.6}, "colour_CIELAB": {"L*": 71, "a*": 1, "b*": -2, "C*": 3}, "sunlight_absorbed_by_an_opaque_piece_percent": 53, "daylight_through_a_10_nm_film_percent": 32, "width_of_hyperbolic_range_eV": null, "absorption_of_a_small_sphere_in_water_um2_per_um3": {"400 to 700 nm": 13, "700 to 1350 nm": 5.1}, "mean_interband_ε2_from_800_to_2500_nm": 23}, "structure": {"cell": {"a": 4.141, "c": 17.098}, "sites": [["U", "4e", 0, 0, 0.1115], ["P", "4c", 0, 0.5, 0], ["Te", "4e", 0, 0, 0.3161]], "relaxed_in": "r²SCAN", "starting_structure": "a measured one from the Crystallography Open Database"}, "ground_state": {"method": "r²SCAN", "program": "dft", "energy_above_hull_meV_per_atom": 6, "magnetic_order": "antiferromagnetic"}, "notes_on_the_results": {"notes": ["The free electrons' plasma energy is 2.15 eV (2.5 across c and 1.0 along c). The plasmon is given for light polarised across c, where the crystal conducts best. That polarisation's ε₁ first rises through zero at 0.40 eV, but with an ε₂ of 46 that is too damped to count as a plasmon. The lowest zero that is sharp, or has little loss, is the plasmon at 17.36 eV.", "For light polarised across c, the ε₂ of the transitions between bands is already over 1 at 0.3 eV, the lowest energy that is looked at, so no onset is given. A clear window, in which it stays under 1 just above the plasmon, is looked for only where the plasmon lies under 5 eV.", "At 633 nm, depending on the polarisation, the reflectance runs from 41 to 46%, a contrast of 6 points by the unrounded values.", "The absorption of a small sphere of it in water has no strong, clear peak between 0.5 and 5 eV, but rises to 40 μm² per μm³ by 5 eV. The sphere's plasmon needs ε₁ near −3.5 and a small ε₂.", "From 0.3 eV, the lowest energy that is looked at, to 0.83 eV, ε₁ is negative for one polarisation and positive for another, and that is the widest of several such stretches. But to count as hyperbolic it has to be larger in size than ε₂ in both, and no such range is 0.05 eV wide. Within that stretch it comes nearest at 0.30 eV, where ε is −14 + 59i across c and 18 + 18i along c.", "The order of its spins splits polarisations that the structure makes alike, so its contrast between polarisations and any hyperbolic range may owe something to that order, and aren't given as values.", "The remaining notes are on the crystal's structure and ground state.", "The ground state's moments on uranium are the spins alone, without the orbital moments that spin–orbit coupling brings. The real moments on uranium, and their order, may be quite different, and in many such metals they vanish.", "A distortion to a lower symmetry strains the crystal by up to 0.5%, which is averaged out in the structure that is given."]}, "run_times": {"this_property": ["r²SCAN single point with independent-particle optics (6 atoms, 576 k-points, 66 empty bands, spin-polarised): 40 min on 16 vCPUs (AMD EPYC)."]}}